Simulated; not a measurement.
{"formula": "Y4Ti3O12", "space_group": "P-1", "property": "Seebeck coefficient against doping and temperature", "of": {"carriers": "electrons"}, "method": {"name": "Boltzmann equation at a constant relaxation time, on r²SCAN's bands with spin–orbit coupling", "program": "The DFT code and BoltzTraP2 26.3.1", "known_error": "In our only tests with gaps over 1 eV in r²SCAN, on three oxides and TiCoSb, whose gaps reach 2.2 eV, it fell short of all 14 measured coefficients, typically by a third. Our checks add no k-points between the lines that a note describes, so a value can occasionally be off by several times what they show, above all where many bands cross near an edge, as in a supercell."}, "notes": ["Each mass is that of one parabolic band with as many electrons and the same conductivity or Seebeck coefficient.", "While one sign of carrier conducts, the coefficient depends on how the relaxation time changes with energy, and not on its length. The second set of values has scattering in proportion to the density of states, which in doped crystals missed measurements by more, nearly always falling short, and sometimes had the wrong sign.", "The highest power factor is sought among the dopings of 10¹⁷ to 10²¹ per cm³ that give the coefficient the carriers' own sign, and leave the Fermi level within 0.5 eV of the gap.", "Doping only moves the Fermi level in the static crystal's bands, which is crude at 10²¹ per cm³. Phonon drag and polarons are left out, and whether the crystal can be so doped or so heated isn't calculated.", "The remaining notes are on the crystal's structure and ground state.", "In a wide-gap oxide of Ti, V, Nb, Ta, Mo or W, the gap in r²SCAN is typically 0 to 15% below the measured edge of absorption, by our tests."], "caution": "Some of these results are doubtful; see the notes after them.", "structure": {"cell": {"a": 6.171, "b": 6.386, "c": 12.791, "alpha": 99.35, "beta": 102.93, "gamma": 96.06}, "sites": [["Y", "2i", 0.1067, 0.1364, 0.4063], ["Y", "2i", 0.2251, 0.3956, 0.688], ["Y", "2i", 0.209, 0.402, 0.1808], ["Y", "2i", 0.3724, 0.709, 0.9569], ["Ti", "2i", 0.0625, 0.1518, 0.8946], ["Ti", "2i", 0.3286, 0.646, 0.443], ["Ti", "2i", 0.4981, 0.9738, 0.7155], ["O", "2i", 0.0242, 0.7765, 0.98], ["O", "2i", 0.0941, 0.4077, 0.8447], ["O", "2i", 0.0914, 0.432, 0.3403], ["O", "2i", 0.0922, 0.8064, 0.4581], ["O", "2i", 0.1742, 0.0315, 0.2148], ["O", "2i", 0.2166, 0.0507, 0.6998], ["O", "2i", 0.4136, 0.5376, 0.0901], ["O", "2i", 0.33, 0.4321, 0.5331], ["O", "2i", 0.3303, 0.0649, 0.9311], ["O", "2i", 0.4083, 0.7129, 0.3139], ["O", "2i", 0.4375, 0.7224, 0.7702], ["O", "2i", 0.4847, 0.1384, 0.419]], "relaxed_in": "r²SCAN", "starting_structure": "a guess, made by putting other elements into a known structure and scaling its cell"}, "values": {"net_doping_per_cm3": [1e+18, 1e+19, 1e+20, 1e+21], "seebeck_coefficient_microvolt_per_K": {"300 K": [-722, -524, -324, -115], "600 K": [-757, -559, -360, -157], "900 K": [-785, -586, -387, -187]}, "seebeck_coefficient_with_scattering_by_density_of_states_microvolt_per_K": {"300 K": [-734, -536, -336, -121], "600 K": [-754, -556, -356, -149], "900 K": [-776, -577, -378, -175]}, "seebeck_coefficient_by_axis_microvolt_per_K": {"best conducting": {"300 K": [-719, -520, -320, -108], "600 K": [-749, -550, -351, -147], "900 K": [-774, -575, -377, -175]}, "second": {"300 K": [-791, -592, -395, -197], "600 K": [-826, -627, -428, -224], "900 K": [-841, -642, -444, -241]}, "third": {"300 K": [-666, -468, -267, -61], "600 K": [-753, -555, -358, -176], "900 K": [-841, -643, -446, -263]}}, "conductivity_over_relaxation_time_1e18_per_ohm_m_s": {"300 K": [0.0023, 0.023, 0.23, 2.0], "600 K": [0.0015, 0.015, 0.15, 1.3], "900 K": [0.001, 0.01, 0.1, 0.92]}, "conductivity_over_relaxation_time_by_axis_1e18_per_ohm_m_s": {"best conducting": {"300 K": [0.0064, 0.064, 0.63, 5.5], "600 K": [0.004, 0.04, 0.4, 3.4], "900 K": [0.0026, 0.026, 0.26, 2.3]}, "second": {"300 K": [0.00041, 0.0041, 0.042, 0.48], "600 K": [0.00049, 0.0049, 0.049, 0.5], "900 K": [0.00045, 0.0045, 0.045, 0.44]}, "third": {"300 K": [0.00013, 0.0013, 0.013, 0.072], "600 K": [6.7e-05, 0.00067, 0.0065, 0.052], "900 K": [5.1e-05, 0.00051, 0.0051, 0.047]}}, "fermi_level_above_the_conduction_band_bottom_eV": {"300 K": [-0.17, -0.12, -0.06, 0.02], "600 K": [-0.39, -0.27, -0.15, -0.02], "900 K": [-0.62, -0.44, -0.26, -0.07]}, "conductivity_mass_in_electron_masses": {"300 K": [12, 12, 12, 14], "600 K": [18, 19, 19, 22], "900 K": [27, 27, 27, 31]}, "seebeck_mass_in_electron_masses": {"300 K": [5.9, 5.9, 5.7, 4.3], "600 K": [3.9, 3.9, 3.8, 3.3], "900 K": [3.2, 3.2, 3.1, 2.9]}, "highest_power_factor_over_relaxation_time_1e10_W_per_m_K2_s": {"300 K": 3.6, "600 K": 3.4, "900 K": 3.2}, "doping_at_that_power_factor_per_cm3": {"300 K": 4e+20, "600 K": 6e+20, "900 K": 9e+20}, "seebeck_coefficient_at_that_power_factor_microvolt_per_K": {"300 K": -194, "600 K": -198, "900 K": -200}, "gap_of_these_bands_eV": 3.26}, "ground_state": {"method": "r²SCAN", "program": "dft", "energy_above_hull_meV_per_atom": 57, "magnetic_order": "none"}, "notes_on_the_results": {"notes": ["The electrons are so heavy that they may hop rather than move in bands, which the calculation assumes.", "The bands have a gap of 3.26 eV, against a gap of 3.26 eV without spin–orbit coupling.", "The sums count the calculated bands' states within 1.2 eV of the band edges, with BoltzTraP2's limit on the Fermi function's argument (fd._FD_XMAX) set to 60. For the second set, our script finds the mean squared velocity at each energy in bins of 0.005 meV, on up to eight randomly shifted k-meshes.", "BoltzTraP2 interpolated the bands from 268 k-points that symmetry leaves distinct, and misses further points near the edges by about 1 meV. The crystal's lattice planes lie up to 12.2 Å apart, so each k-point near a band edge was put on a line of 12 across the zone, at right angles to those planes. As a check, the sums were repeated with lines of half as many, and with a Fourier series that is smoother from one line to the next, each time with other random shifts. That changes the given tables of Seebeck coefficients and conductivities by 3% or less, with a coefficient's size taken as at least 86 μV/K and at most 500.", "The values without an axis are for grains of all orientations side by side. In so low a symmetry the axes are the conductivity's principal ones, which are found anew at each doping and temperature. It can conduct under 5% as well along the third as it does at best, so the coefficient there is of little use.", "The remaining notes are on the crystal's structure and ground state.", "The crystal's relaxation moved far from the starting structure."]}, "run_times": {"this_property": ["r²SCAN+SOC single point with band energies, 2 runs (38 atoms, 24 k-points): 51 s (bands at 60 k-points) and 58 s (bands at 56 k-points) on 16 vCPUs (AMD EPYC).", "r²SCAN+SOC single point with band energies, 2 runs (38 atoms, 24 k-points, bands at 99 k-points): 2.0 to 2.5 min each on 16 vCPUs (Intel Xeon).", "BoltzTraP2, band interpolation and Boltzmann transport, 3 runs (38 atoms, 31 bands): from 25 s (136 irreducible k-points) to 41 s (268 irreducible k-points) on 4 vCPUs (AMD EPYC), summing to 92 s.", "Together these used 1.8 vCPU-hours."]}}